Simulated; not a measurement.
{"formula": "CaPtRhO6", "space_group": "P-31c", "property": "magnetic ground state among collinear orders", "method": {"name": "r²SCAN", "program": "dft", "known_error": "On oxides and halides that come out as metals without a U in our tests, it told rightly whether a magnet has a net moment or is an antiferromagnet in 25 of 44, and gave moments to 32 of 38 that have no magnetic order. Its competing phases and elements may have used any of our builds. Put on one zero, their energies agreed within 0.13 meV per atom in nine of ten, but about one magnetic run in fifty ended in another state."}, "notes": ["The moments are spins alone, and a site's is that within a sphere whose radius is about 0.4 of its atom's shortest bond. That holds only a third to three quarters of a 4d or 5d ion's spin.", "The values with spin–orbit coupling rest on a further run, with no atom moved and the spins started along c. All the others leave it out.", "Without a U, r²SCAN can turn an insulating oxide or halide with moments into a metal.", "The magnetic orders were compared without spin–orbit coupling, which is strong on Rh, and can change which is lowest.", "r²SCAN can give a metal moments that are too large, or that the real one lacks, and can choose the wrong order."], "caution": "Some of these results are doubtful; see the notes after them.", "structure": {"cell": {"a": 5.18, "c": 9.889}, "sites": [["Ca", "2b", 0, 0, 0], ["Pt", "2c", "1/3", "2/3", 0.25], ["Rh", "2d", "2/3", "1/3", 0.25], ["O", "12i", 0.004, 0.368, 0.6428]], "relaxed_in": "r²SCAN", "starting_structure": "a calculated one from the Alexandria database"}, "values": {"magnetic_order": "ferromagnetic", "kind_of_order_is_decided_in_this_method": false, "net_moment_μB_per_formula_unit": 3.0, "magnetisation_T": 0.3, "site_moments_μB": {"Pt": 0.29, "Rh": 0.9, "O": 0.23}, "spin_polarisation_at_fermi_level_percent": -99, "whole_band_gap_of_the_insulating_spin_eV": 2.39, "with_spin_orbit": {"sizes_of_spin_moments_μB": {"Pt": 0.27, "Rh": 0.88, "O": 0.22}, "net_spin_moment_μB_per_formula_unit": 2.88}, "without_it_on_the_same_k_points": {"sizes_of_spin_moments_μB": {"Pt": 0.29, "Rh": 0.9, "O": 0.23}, "net_spin_moment_μB_per_formula_unit": 3.0}, "list_of_orders": [{"order": "parallel spins", "energy_meV_per_magnetic_atom": 0}, {"order": "spins opposed in none of the Rh–Rh pairs at 5.18 Å and all at 5.78 Å", "energy_meV_per_magnetic_atom": 2.1}, {"order": "spins opposed in none of the Rh–Rh pairs at 5.18 Å and half at 5.78 Å", "energy_meV_per_magnetic_atom": 2.2}, {"order": "spins opposed in 2/3 of the Rh–Rh pairs at 5.18 Å and 1/3 at 5.78 Å", "energy_meV_per_magnetic_atom": 61}]}, "ground_state": {"method": "r²SCAN", "program": "dft", "energy_above_hull_meV_per_atom": 80}, "notes_on_the_results": {"notes": ["By their coarse meshes of k-points, the list's energies can be several meV off.", "The polarisation is averaged over about 0.1 eV, and is negative since it favours the minority spin.", "The magnetic order is undecided, since the lowest states are too close to rank with confidence. One of them has opposed spins and no net moment, and the values are for another.", "This is the lowest state found from 15 collinear starts. The list's distances and energies, per Rh, are from rougher runs with fewer k-points, on the structure relaxed from parallel spins. With the full k-points, and relaxed only where that promised a gain, the best other state lies 2.3 meV per Rh higher. The gap depends on the order: in r²SCAN and on the same k-points, another state, with opposed spins and no net moment, has a gap of 0.22 eV. The list leaves out further states, from +64 up.", "The Rh ions lie on a symmetry axis and, by a rough count from the net moment, may have their d level partly filled, and no run started from a Jahn–Teller distortion that alternates from ion to ion. So r²SCAN could have missed a gap that needs such a distortion, or an order of the orbitals or charges.", "It is a half-metal, with its gap in the majority spin."]}}